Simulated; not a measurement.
{"formula": "Ni4Ag2Si7", "space_group": "C2/m", "property": "optical response and colour of a metal", "method": {"name": "r²SCAN", "program": "dft", "known_error": "In our tests on 21 metals, its reflectance near 633 nm missed the measured one by 4 percentage points in the median, but by 19 to 28 in copper, TiN and AuAl₂, and in an earlier test by 38 in VN."}, "notes": ["The spectrum is that of independent particles, without local fields or spin–orbit coupling. The free electrons' damping isn't calculated, but taken as 0.1 eV. The transitions between bands are smeared by 0.1 eV, and their lifetimes, which would smooth peaks and dips, are left out.", "A reflectance is a flat surface's at normal incidence, and the colour is that of its mirror reflection in daylight. They and ε are means over polarisations. The film is free-standing and has that mean ε, and the sunlight is AM1.5G. The sphere is far smaller than the wavelength, and a value for a range is a mean over photon energy.", "The lowest plasmon is taken as the first energy at which ε₁ rises through zero with an ε₂ under 2, or under 5 if that zero is sharp. The strongest peak of energy loss can lie far higher. Over 8 eV ε₁ often grazes zero, so the plasmon can be many eV wide, and another zero could have counted. Its energy hasn't been tested against measurement."], "values": {"unscreened_plasma_energy_of_free_electrons_eV": 4.02, "least_unscreened_plasma_energy_over_polarisations_eV": 2.52, "polarisation_of_plasmon_and_onset": "in the direction in which the crystal conducts best", "lowest_plasmon_eV": 18.34, "interband_onset_eV": null, "reflectance_percent": {"450 nm": 49, "550 nm": 53, "633 nm": 50, "650 nm": 50}, "permittivity_at_633_nm": {"ε1": 4.5, "ε2": 19}, "interband_ε2": {"0.5 eV": 29, "0.75 eV": 28, "1 eV": 35, "1.25 eV": 34, "1.5 eV": 25, "2 eV": 19, "3 eV": 16, "5 eV": 9.2}, "colour_CIELAB": {"L*": 77, "a*": -2, "b*": 3, "C*": 4}, "sunlight_absorbed_by_an_opaque_piece_percent": 44, "daylight_through_a_10_nm_film_percent": 22, "width_of_hyperbolic_range_eV": 0.23, "absorption_of_a_small_sphere_in_water_um2_per_um3": {"400 to 700 nm": 13, "700 to 1350 nm": 5.2}, "mean_interband_ε2_from_800_to_2500_nm": 31}, "structure": {"cell": {"a": 12.748, "b": 3.757, "c": 7.993, "beta": 109.94}, "sites": [["Ni", "4i", 0.1541, 0, 0.5867], ["Ni", "4i", 0.4926, 0, 0.8338], ["Ag", "4i", 0.3041, 0, 0.9101], ["Si", "2a", 0, 0, 0], ["Si", "4i", 0.0053, 0, 0.3324], ["Si", "4i", 0.3337, 0, 0.5749], ["Si", "4i", 0.3513, 0, 0.2499]], "relaxed_in": "r²SCAN", "starting_structure": "a guess, made by putting other elements into another crystal's structure, and relaxing or resizing it with learned potentials"}, "ground_state": {"method": "r²SCAN", "program": "dft", "energy_above_hull_meV_per_atom": 36, "magnetic_order": "none"}, "notes_on_the_results": {"notes": ["The free electrons' plasma energy is 4.02 eV (5.7 along b, 3.2 at 17° from c and 2.5 at 37° from a). The plasmon is given for light polarised in the direction in which the crystal conducts best. That polarisation's ε₁ first rises through zero at 1.41 eV, but with an ε₂ of 17 that is too damped to count as a plasmon. The lowest zero that is sharp, or has little loss, is the plasmon at 18.34 eV.", "Up to 8 eV, the mean ε₂ of the transitions between bands has a local peak of 35 at 1.0 eV. For light polarised in the direction in which the crystal conducts best, the ε₂ of the transitions between bands is already over 1 at 0.3 eV, the lowest energy that is looked at, so no onset is given. A clear window, in which it stays under 1 just above the plasmon, is looked for only where the plasmon lies under 5 eV.", "At 633 nm, depending on the polarisation, the reflectance runs from 46 to 54%, a contrast of 8 points.", "The absorption of a small sphere of it in water has no strong, clear peak between 0.5 and 5 eV, but rises to 54 μm² per μm³ by 5 eV. The sphere's plasmon needs ε₁ near −3.5 and a small ε₂.", "From 0.54 eV to 0.77 eV the crystal is hyperbolic: ε₁ is negative for one polarisation and positive for another, and in both larger in size than ε₂. The loss matters least at 0.64 eV, where ε is −60 + 31i along b and 32 + 24i at 36° from a. Its lower end is set by the positive ε₁, and just beyond it ε is 23 + 24i at 34° from a. Its upper end is set by the positive ε₁, and just beyond it ε is 35 + 35i at 40° from a."]}, "run_times": {"this_property": ["r²SCAN single point with independent-particle optics (13 atoms, 392 k-points, 196-point k-mesh for the optics, 146 bands, k·p interpolation between the k-points): 51 s on 16 vCPUs (AMD EPYC)."]}}